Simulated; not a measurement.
{"material": "Al0.75Sc0.25N with Zn on 8.33% of the cation sites and Hf on 8.33% of the cation sites, stress-free", "wanted": "its permittivity, stiffness and piezoelectric constants", "series": ["Wurtzites with 4 Zn on cation sites and 4 Hf on cation sites, in a cell of 48 formula units, stress-free: the host changes", "Al0.75Sc0.25N with 4 X on cation sites and 4 Hf on cation sites, in a cell of 48 formula units, stress-free: the element X changes", "Al0.75Sc0.25N with 4 Zn on cation sites and 4 X on cation sites, in a cell of 48 formula units, stress-free: the element X changes", "Al0.75Sc0.25N with n Zn on cation sites and n Hf on cation sites, in a cell of 48 formula units, stress-free: the number n changes"], "method": "Plane-wave PAW DFT in our DFT code, at 0 K, in a neutral periodic cell of 48 formula units, Al28Sc12Hf4Zn4N48, with a smooth cutoff centred at 570 eV (510 in HSE06). Structures were searched with the learned potential PET-MAD, and relaxed on the forces of r²SCAN+rVV10. The cations are in one fixed quasi-random arrangement. The cell's a and c are relaxed, and it keeps its hexagonal shape. Values in r²SCAN, PBEsol, LDA and HSE06 are each relaxed again in that functional, on its own lattice. Gaps are between the last filled and the first empty level on four k-points that include Γ, after a search for lower electronic states. Optical permittivities and Born charges are by perturbation theory, on k-points that our DFT code refines. The ions' harmonic response, the stiffness and the Berry phases are by finite differences on the k-point (¼, ¼, ¼), and in HSE06 on those four points.", "definitions": "Permittivities are relative and at fixed strain, stiffnesses are at fixed field, and piezoelectric constants are the proper ones. All are those of one domain, with no part from moving walls, hopping defects or a change of phase. Axis 3 is c, from a cation to the anion that it bonds along c, and the tensors are averaged about it. d33f = e33/C33 and e31f = e31 − e33·C13/C33 are a clamped film's, kt² = e33²/(e33² + ε₀·ε33·C33), and the sound speed is the longitudinal one at open circuit. The effective polar frequency is that at which one vibration with all the Born charges' strength would give the ions' part of the permittivity. The shifts are means along axis 3, for a field or a strain along it, and linearity is tested only there. Coordinations are Hoppe's effective ones.", "known_errors": ["Mean errors of r²SCAN+rVV10 against measurements at room temperature, with marks that were set beforehand: undoped wurtzites' stiffness, 5% on 15 values (mark 10%); undoped wurtzites' piezoelectric constants, 17% on 6 values (mark 20%); undoped wurtzites' static permittivity, 8% on 5 values (mark 15%); AlScN's stiffness, 5% on 14 values (mark 10%) and 8% on 6 changes with doping (mark 50%); AlScN's piezoelectric constants e, 10% on 11 values (mark 20%) and 22% on 2 changes with doping (mark 50%); AlScN's piezoelectric constants d, 13% on 7 values (mark 30%); d33 in wurtzite alloys other than AlScN, 57% on 4 values (mark 30%), which misses; their gain in d33, 37% on 6 changes with doping (mark 50%); AlN alloys' coupling, 36% on 7 values (mark 30%) and 65% on 2 changes with doping (mark 50%), which misses; AlN alloys' sound speed, 6% on 5 values (mark 7%) and 20% on 3 changes with doping (mark 50%); AlN alloys' static permittivity, 19% on 8 values (mark 20%); wurtzites' optical permittivity, 12% on 11 values (mark 10%) and 37% on 5 changes with doping (mark 50%), which misses.", "For AlN and its alloys alone, the sizes were off by these amounts: static permittivity −35 to +15% (9 values); constants e −13 to +24% (14 values); constants d −22 to +28% (9 values); coupling −4 to +94% (7 values); stiffness −16 to +14% (19 values); optical permittivity −6 to −3% (3 values).", "Most alloys' measured values are films' or resonators', and laboratories differ by up to about half, so that error may not all be the method's. Strained films, GaN's piezoelectric constants and hosts other than AlN, GaN and ZnO weren't checked against measurements.", "Against denser k-meshes, in three alloys, the semilocal permittivities, stiffnesses and e33 moved by 0.2% at most, and the shears' e by under 2%.", "In 8 polar cells VASP, along our DFT code's patterns of shifts, differed on average by 12.6% in the ions' part of ε33, 1.2% in e33 and 0.3% in C33.", "In 12 nitride alloys, the standard deviation between two or three quasi-random arrangements was 0 to 8% in e33, 1 to 12% in d33f and 0 to 5% in ε33."], "phases": {"wurtzite": {"static_permittivity_33": {"r²SCAN+rVV10": 13.87, "r²SCAN": 13.85, "PBEsol": 15.02, "LDA": 14.85, "HSE06": 13.77}, "static_permittivity_11": {"r²SCAN+rVV10": 9.8, "r²SCAN": 9.85, "PBEsol": 10.38, "LDA": 10.17, "HSE06": 9.61}, "optical_permittivity_33": {"r²SCAN+rVV10": 5.48, "r²SCAN": 5.46, "PBEsol": 6.04, "LDA": 5.99, "HSE06": 5.18}, "optical_permittivity_11": {"r²SCAN+rVV10": 5.19, "r²SCAN": 5.17, "PBEsol": 5.66, "LDA": 5.63, "HSE06": 4.91}, "e33_C_per_m2": {"r²SCAN+rVV10": 2.57, "r²SCAN": 2.46, "PBEsol": 2.77, "LDA": 2.94, "HSE06": 2.59}, "e31_C_per_m2": {"r²SCAN+rVV10": -0.72, "r²SCAN": -0.68, "PBEsol": -0.74, "LDA": -0.79, "HSE06": -0.7}, "e15_C_per_m2": {"r²SCAN+rVV10": -0.27, "r²SCAN": -0.26, "PBEsol": -0.27, "LDA": -0.29, "HSE06": -0.26}, "d33_pm_per_V": {"r²SCAN+rVV10": 23.6, "r²SCAN": 21.5, "PBEsol": 31.7, "LDA": 34.8, "HSE06": 24.0}, "d31_pm_per_V": {"r²SCAN+rVV10": -8.7, "r²SCAN": -7.9, "PBEsol": -11.5, "LDA": -12.5, "HSE06": -8.7}, "d15_pm_per_V": {"r²SCAN+rVV10": -2.9, "r²SCAN": -2.7, "PBEsol": -3.1, "LDA": -3.1, "HSE06": -2.7}, "d33f_pm_per_V": {"r²SCAN+rVV10": 12.41, "r²SCAN": 11.71, "PBEsol": 15.17, "LDA": 15.8, "HSE06": 12.7}, "e31f_C_per_m2": {"r²SCAN+rVV10": -2.38, "r²SCAN": -2.21, "PBEsol": -2.74, "LDA": -3.02, "HSE06": -2.38}, "thickness_coupling_kt2_percent": {"r²SCAN+rVV10": 20.6, "r²SCAN": 19.0, "PBEsol": 24.0, "LDA": 26.1, "HSE06": 21.3}, "C33_GPa": {"r²SCAN+rVV10": 207, "r²SCAN": 210, "PBEsol": 183, "LDA": 186, "HSE06": 204}, "C11_GPa": {"r²SCAN+rVV10": 299, "r²SCAN": 298, "PBEsol": 284, "LDA": 298, "HSE06": 300}, "C12_GPa": {"r²SCAN+rVV10": 147, "r²SCAN": 143, "PBEsol": 145, "LDA": 156, "HSE06": 145}, "C13_GPa": {"r²SCAN+rVV10": 134, "r²SCAN": 130, "PBEsol": 132, "LDA": 141, "HSE06": 132}, "C44_GPa": {"r²SCAN+rVV10": 95, "r²SCAN": 94, "PBEsol": 89, "LDA": 93, "HSE06": 97}, "sound_speed_along_c_km_per_s": {"r²SCAN+rVV10": 7.75, "r²SCAN": 7.75, "PBEsol": 7.43, "LDA": 7.51, "HSE06": 7.73}, "gap_eV": {"r²SCAN+rVV10": 2.5, "r²SCAN": 2.53, "PBEsol": 2.16, "LDA": 2.12, "HSE06": 3.43}, "lattice_constants_A": {"r²SCAN+rVV10": [3.283, 5.015], "r²SCAN": [3.286, 5.034], "PBEsol": [3.289, 4.995], "LDA": [3.265, 4.939], "HSE06": [3.288, 5.015]}, "what_explains_them_in_r²SCAN+rVV10": {"c_over_a": 1.528, "mean_u": 0.3953, "least_and_most_buckling_of_a_column_A": [0.33, 0.64], "volume_per_cation_site_A3": 23.41, "density_g_per_cm3": 4.349, "by_element": {"Al": {"coordination": 3.9, "bond_A": 1.903, "bader_charge_e": 2.49, "born_charge_11_33_e": [2.65, 2.77], "shift_against_N_pm_per_MV_per_cm": 0.29, "shift_against_N_pm_per_percent_of_strain": 1.13}, "Hf": {"coordination": 4.0, "bond_A": 2.039, "bader_charge_e": 2.32, "born_charge_11_33_e": [3.56, 4.16], "shift_against_N_pm_per_MV_per_cm": 0.42, "shift_against_N_pm_per_percent_of_strain": 1.99}, "Sc": {"coordination": 4.0, "bond_A": 2.083, "bader_charge_e": 1.89, "born_charge_11_33_e": [3.04, 3.33], "shift_against_N_pm_per_MV_per_cm": 0.48, "shift_against_N_pm_per_percent_of_strain": 2.26}, "Zn": {"coordination": 3.9, "bond_A": 2.05, "bader_charge_e": 1.09, "born_charge_11_33_e": [1.9, 1.99], "shift_against_N_pm_per_MV_per_cm": 0.34, "shift_against_N_pm_per_percent_of_strain": 1.13}, "N": {"coordination": 3.8, "bond_A": 1.954, "bader_charge_e": -2.21, "born_charge_11_33_e": [-2.76, -2.96]}}, "largest_shear_stress_that_the_held_shape_leaves_GPa": 0.4, "effective_polar_frequency_11_33_per_cm": [591, 469], "ions'_part_of_the_permittivity_33": {"linear": 8.38, "between fields of ±1 MV/cm": 8.37}, "with_the_ions_clamped": {"e33_C_per_m2": -0.56, "C33_GPa": 365}, "ions'_part_of_e33_C_per_m2": {"linear": 3.13, "between strains of ±0.5%": 3.13}}}}, "changes": {"from": "AlN with Sc on 25% of the cation sites, stress-free", "the wurtzite phase's static permittivity along c": {"r²SCAN+rVV10": 1.9, "r²SCAN": 1.87, "PBEsol": 2.22, "LDA": 2.27, "HSE06": 1.91, "methods_agree_on_the_sign": "yes"}, "the wurtzite phase's e33, in C/m²": {"r²SCAN+rVV10": 0.32, "r²SCAN": 0.29, "PBEsol": 0.41, "LDA": 0.45, "HSE06": 0.32, "methods_agree_on_the_sign": "yes"}, "the wurtzite phase's d33 with its plane clamped, in pm/V": {"r²SCAN+rVV10": 3.35, "r²SCAN": 3.05, "PBEsol": 4.62, "LDA": 4.96, "HSE06": 3.5, "methods_agree_on_the_sign": "yes"}, "the wurtzite phase's thickness coupling kt², in %": {"r²SCAN+rVV10": 4.5, "r²SCAN": 4.0, "PBEsol": 6.0, "LDA": 6.6, "HSE06": 4.7, "methods_agree_on_the_sign": "yes"}, "the wurtzite phase's C33, in GPa": {"r²SCAN+rVV10": -41, "r²SCAN": -41, "PBEsol": -41, "LDA": -44, "HSE06": -42, "methods_agree_on_the_sign": "yes"}}, "r²SCAN+rVV10_structure_of_the_wurtzite_phase": {"cell_A": [[9.849, 0.0, 0.0], [0.0, 11.373, 0.0], [0.0, 0.0, 10.031]], "fractional_positions": {"Al": "0.0005 0.0010 0.0029; 0.1621 0.2478 0.0134; 0.9921 0.1581 0.2477; 0.1626 0.4166 0.2467; 0.9894 0.9946 0.5008; 0.9943 0.1571 0.7564; 0.9981 0.5016 0.0087; 0.1566 0.9214 0.2586; 0.9947 0.5077 0.4961; 0.1554 0.7550 0.5049; 0.9954 0.6746 0.7493; 0.1593 0.9206 0.7483; 0.3387 0.1687 0.2569; 0.5035 0.4077 0.2596; 0.5139 0.2471 0.5009; 0.3373 0.4987 0.0169; 0.5009 0.7510 0.0037; 0.5096 0.9209 0.2550; 0.5039 0.7541 0.4996; 0.5010 0.9191 0.7516; 0.8390 0.2439 0.0046; 0.6685 0.1601 0.2566; 0.8285 0.2425 0.4989; 0.6737 0.1575 0.7501; 0.8374 0.7520 0.0016; 0.8350 0.9198 0.2518; 0.6703 0.4970 0.4941; 0.8408 0.9197 0.7529", "Hf": "0.1561 0.2479 0.4831; 0.1638 0.4176 0.7563; 0.8366 0.4084 0.7475; 0.6733 0.6749 0.7422", "Sc": "0.1544 0.7524 0.9938; 0.3275 0.9979 0.0084; 0.5047 0.2529 0.0012; 0.3377 0.9904 0.4831; 0.3323 0.1600 0.7423; 0.5008 0.4132 0.7434; 0.3301 0.6781 0.2432; 0.3339 0.5057 0.4778; 0.3317 0.6753 0.7448; 0.6727 0.9951 0.9866; 0.8351 0.4115 0.2460; 0.6715 0.6720 0.2509", "Zn": "0.0002 0.6744 0.2558; 0.6739 0.9976 0.5053; 0.6636 0.5040 0.0055; 0.8377 0.7547 0.4943", "N": "0.0012 0.0025 0.1914; 0.1635 0.2463 0.2101; 0.9839 0.1571 0.4376; 0.1487 0.4206 0.4400; 0.9988 0.0029 0.6918; 0.1459 0.2472 0.6898; 0.0024 0.1669 0.9472; 0.1681 0.4160 0.9616; 0.0106 0.4985 0.1918; 0.1648 0.7702 0.1931; 0.0090 0.6627 0.4557; 0.1478 0.9144 0.4468; 0.0002 0.5112 0.6910; 0.1519 0.7592 0.7018; 0.9827 0.6539 0.9367; 0.1543 0.9270 0.9351; 0.3321 0.0042 0.2246; 0.5021 0.2456 0.2092; 0.3437 0.1775 0.4515; 0.5132 0.4087 0.4528; 0.3317 0.9861 0.6973; 0.5159 0.2374 0.6928; 0.3201 0.1741 0.9501; 0.4886 0.4241 0.9461; 0.3349 0.4858 0.2127; 0.5018 0.7666 0.1892; 0.3299 0.6868 0.4599; 0.5119 0.9064 0.4395; 0.3266 0.4996 0.6865; 0.5042 0.7641 0.6893; 0.3402 0.6592 0.9616; 0.4926 0.9059 0.9387; 0.6674 0.0025 0.1968; 0.8326 0.2336 0.1918; 0.6697 0.1729 0.4431; 0.8373 0.4124 0.4632; 0.6703 0.9954 0.7199; 0.8364 0.2336 0.6898; 0.6829 0.1740 0.9364; 0.8482 0.4064 0.9516; 0.6553 0.4929 0.2068; 0.8379 0.7645 0.1862; 0.6558 0.6584 0.4618; 0.8395 0.9207 0.4366; 0.6736 0.4994 0.6875; 0.8442 0.7618 0.7020; 0.6675 0.6797 0.9484; 0.8535 0.9113 0.9411"}}, "run_times": ["one phase's search with PET-MAD, and its r²SCAN+rVV10 relaxations in our DFT code, 2 runs (96 atoms): 193 to 241 s each on 8 vCPUs (Intel Xeon).", "r²SCAN+rVV10 relaxations and responses to fields and strains, for 1 phase, in our DFT code (96 atoms): 1,954 s on 16 vCPUs (Intel Xeon Platinum 8488C).", "the phases relaxed again in r²SCAN, in our DFT code, with steps from PET-MAD (96 atoms): 77 s on 8 vCPUs (Intel Xeon).", "r²SCAN relaxations and responses to fields and strains, for 1 phase, in our DFT code (96 atoms): 1,158 s on 16 vCPUs (Intel Xeon).", "the phases relaxed again in PBEsol, in our DFT code, with steps from PET-MAD (96 atoms): 63 s on 8 vCPUs (Intel Xeon).", "PBEsol relaxations and responses to fields and strains, for 1 phase, in our DFT code (96 atoms): 777 s on 16 vCPUs (AMD EPYC).", "the phases relaxed again in LDA, in our DFT code, with steps from PET-MAD (96 atoms): 41 s on 8 vCPUs (AMD EPYC).", "LDA relaxations and responses to fields and strains, for 1 phase, in our DFT code (96 atoms): 1,332 s on 16 vCPUs (Intel Xeon).", "HSE06 relaxations and responses to fields and strains, for 1 phase, in our DFT code (96 atoms): 7,432 s on 16 vCPUs (Intel Xeon)."]}